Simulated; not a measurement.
{"formula": "CaPdCuAs2", "space_group": "I-4m2", "property": "plasma frequency and Fermi velocity", "method": {"name": "r²SCAN", "program": "The DFT code and BoltzTraP2 26.3.1", "known_error": "In our tests on 28 metals, its plasma frequencies missed the measured ones by 13% in the median and were mostly too high, most of all in the magnets Fe and FeSn, at 1.7 and 2.6 times the measured."}, "notes": ["BoltzTraP2 interpolated the bands from 210 irreducible k-points. The sums over the Fermi surface are at 300 K, without spin–orbit coupling. The plasma frequency is Drude's, unscreened. All electrons are taken to have one mean free path λ, which isn't calculated. Correlations that make electrons heavier are left out."], "values": {"plasma_frequency_eV": 4.39, "rms_fermi_velocity_1e5_m_per_s": 7.5, "resistivity_times_mean_free_path_1e-16_ohm_m2": 19.4, "lowest_plasma_frequency_eV": 4.29, "highest_plasma_frequency_eV": 4.58, "resistivity_times_mean_free_path_along_best_axis_1e-16_ohm_m2": 17.4, "resistivity_times_mean_free_path_along_worst_axis_1e-16_ohm_m2": 20.7}, "structure": {"cell": {"a": 4.18, "c": 10.459}, "sites": [["Ca", "2a", 0, 0, 0], ["Pd", "2c", 0, 0.5, 0.25], ["Cu", "2d", 0, 0.5, 0.75], ["As", "4e", 0, 0, 0.3813]], "relaxed_in": "r²SCAN", "starting_structure": "a calculated one from the Alexandria database"}, "ground_state": {"method": "r²SCAN", "program": "dft", "energy_above_hull_meV_per_atom": 40, "magnetic_order": "none"}, "notes_on_the_results": {"notes": ["The plasma frequency is 4.29 eV in the ab plane and 4.58 along c, with a root mean square of 4.39. On their own k-mesh, these sums have 0.24 states per eV and atom at the Fermi level.", "The resistivity times λ is 20.7 × 10⁻¹⁶ Ω m² in the ab plane and 17.4 along c, with a harmonic mean of 19.4."]}, "run_times": {"this_property": ["r²SCAN single point with band energies, 3 runs (5 atoms, 512 k-points): from 18 s (bands at 89 k-points) to 36 s (bands at 320 k-points) on 4 vCPUs (AMD EPYC), summing to 77 s.", "BoltzTraP2, band interpolation and Boltzmann transport, 2 runs (5 atoms, 3 bands): 6 s (89 irreducible k-points) and 7 s (210 irreducible k-points) on 4 vCPUs (AMD EPYC).", "Together these used 6.0 vCPU-minutes."]}}